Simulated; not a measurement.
{"formula": "La4Y3S8", "space_group": "C2/m", "property": "plasma frequency and Fermi velocity", "method": {"name": "r²SCAN+rVV10", "program": "The DFT code and BoltzTraP2 26.3.1", "known_error": "In our tests on 28 metals, its plasma frequencies missed the measured ones by 13% in the median and were mostly too high, most of all in the magnets Fe and FeSn, at 1.7 and 2.6 times the measured."}, "notes": ["The sums over the Fermi surface are at 300 K, without spin–orbit coupling. The plasma frequency is Drude's, unscreened. All electrons are taken to have one mean free path λ, which isn't calculated. Correlations that make electrons heavier are left out."], "caution": "Some of these results are doubtful; see the notes after them.", "structure": {"cell": {"a": 11.394, "b": 11.401, "c": 8.031, "beta": 134.74}, "sites": [["La", "2a", 0, 0, 0], ["La", "2d", 0, 0.5, 0.5], ["La", "4e", 0.25, 0.25, 0], ["Y", "2b", 0, 0.5, 0], ["Y", "4f", 0.25, 0.25, 0.5], ["S", "4g", 0, 0.2566, 0], ["S", "4h", 0, 0.2461, 0.5], ["S", "4i", 0.2523, 0, 0.5132], ["S", "4i", 0.2541, 0, 0.9936]], "relaxed_in": "r²SCAN+rVV10", "starting_structure": "a calculated one from the Alexandria database"}, "values": {"plasma_frequency_eV": 3.61, "rms_fermi_velocity_1e5_m_per_s": 5.72, "resistivity_times_mean_free_path_1e-16_ohm_m2": 23.1, "lowest_plasma_frequency_eV": 3.57, "highest_plasma_frequency_eV": 3.69, "resistivity_times_mean_free_path_along_best_axis_1e-16_ohm_m2": 22.4, "resistivity_times_mean_free_path_along_worst_axis_1e-16_ohm_m2": 23.6}, "ground_state": {"method": "r²SCAN+rVV10", "program": "dft", "energy_above_hull_meV_per_atom": 82, "magnetic_order": "none"}, "notes_on_the_results": {"notes": ["The plasma frequency is 3.69 eV at 7° from c, 3.58 along b and 3.57 at 7° from the normal to the bc plane, with a root mean square of 3.61. On their own k-mesh, these sums have 0.38 states per eV and atom at the Fermi level.", "The resistivity times λ is 22.4 × 10⁻¹⁶ Ω m² at 9° from c, 23.5 along b and 23.6 at 9° from the normal to the bc plane, with a harmonic mean of 23.1.", "These figures aren't quite converged: between the two densest k-meshes that were used, the lowest, the middle and the highest plasma frequency differ by 0.18, 0.18 and 0.14 eV, and their root mean square by 5%.", "A check of the slopes at some points suggests that the interpolation makes the plasma frequency about 6% too low."]}, "run_times": {"this_property": ["r²SCAN+rVV10 single point with band energies, 19 runs (15 atoms, 5×5×5 k-mesh): from 16 s (bands at 60 k-points) to 99 s (bands at 1,324 k-points) on 16 vCPUs (AMD EPYC), summing to 18 min.", "BoltzTraP2, band interpolation and Boltzmann transport, 4 runs (15 atoms, 6 bands): from 4 s (424 irreducible k-points) to 9 s (1,098 irreducible k-points) on 4 vCPUs, summing to 25 s.", "BoltzTraP2, band interpolation and Boltzmann transport, 2 runs (15 atoms, 6 bands): 40 s (3,180 irreducible k-points) and 3.5 min (9,265 irreducible k-points) on 32 vCPUs.", "Together these used 7.0 vCPU-hours."]}}